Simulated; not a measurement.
{"title": "Selective deposition: the packing of a layer of pyridine on bare Ru(0001)", "series": [{"series": "Selective deposition: a layer of pyridine on each surface", "what_changes": "the surface"}, {"series": "Selective deposition: a layer of each inhibitor on bare Ru(0001)", "what_changes": "the inhibitor"}], "layer": "a layer of C₅H₄N from pyridine, held by C–Ru and N–Ru bonds", "equation": "pyridine → C₅H₄N* + ½ H₂", "notation": "A star marks what is bound to the surface.", "method": {"slab": "The slab was cut from the bulk crystal, with 4 atomic layers. The lowest 2 are held at the bulk's places. Its pattern was then repeated in a wider cell. For this record DFT relaxed all but the 50 held atoms of the slab's 100 (Ru₁₀₀), in a periodic cell of 13.49 by 13.49 Å at 120° (1.57 nm²) that is 25 Å high.", "dft": "Plane-wave PAW DFT, with a cutoff of 510 eV (around which the plane waves fade out), a 2×2 mesh of k-points shifted from Γ by 0.5 and 0.5 of a step, Gaussian smearing of 0.2 eV and a dipole correction. Each gas is one molecule in a box, at the same cutoff. Structures were converged on r²SCAN+rVV10's own forces, nearly always to 0.04 eV/Å, and to 0.1 unless a doubt says otherwise, by our optimiser, in which a learned potential only chooses the next point. Each energy is then a single point with a search for lower electronic states, magnetic ones included. The values in optB88-vdW, rev-vdW-DF2 and RPBE are such single points on r²SCAN+rVV10's structures, and not those methods' own minima or saddles. RPBE has no dispersion term, so can put a state that dispersion binds, as it does a large adsorbed molecule, far too high.", "form": "Its form is the product of a first reaction on the clean face: scission of one of its C–H bonds. Our rule on r²SCAN+rVV10's rates picked it as the likeliest to last, of the forms that were calculated. The hydrogen that it leaves on the face is taken to go as H₂, with no barrier calculated. The fragment may well go on to lose more, which this layer leaves out.", "search": "Molecules were added one at a time, from 885 starts in all, which the potential PET-MAD (PET-MAD-S 1.6, learned from r²SCAN without spin), with D3(BJ) added, relaxed and ranked. The molecules could change their sites, and evenly spaced starts were tried too. The best were also annealed from 450 K with a second learned potential. At each listed coverage DFT took a few steps from the best few of each search, and relaxed the lowest. A lower packing may exist.", "lower_forms": "In r²SCAN+rVV10, another run of this search found the cell with 1 molecule 0.29 eV lower, the cell with 3 molecules 0.05 eV lower, the cell with 4 molecules 0.05 eV lower, the cell with 5 molecules 0.11 eV lower and the cell with 6 molecules 0.05 eV lower. In r²SCAN+rVV10, the search for a precursor's reactions on this layer found the layer with a hole 0.22 eV lower. DFT relaxed each such form, in which molecules or protons have moved. The energies below are the lowest forms', but the structures, their other properties and the run times are the first search's. RPBE wasn't run on all those forms, so some energies lack it."}, "known_errors": ["This method's transition states missed our check against measurements: r²SCAN+rVV10 put 18 of 19, mostly of small molecules on silicon and metals, lower against the gas than experiments do, and was off by 0.38 eV on average (76% of their mean size, or 3.7 decades in a rate at 250 °C), and rev-vdW-DF2 by 0.30 eV (59%). A second check judged r²SCAN+rVV10's mean errors by pass marks that we fixed beforehand. Its measurements are mostly of small molecules, and its desorptions mostly of weakly bound ones, near 200 K. The 55 free-energy barriers to desorption from metals were 22% off, mostly too high, which passes, but is no better than guessing one value for all (rev-vdW-DF2 was 30% off, mostly too low, and misses). Without Au and Ag r²SCAN+rVV10's error is 32%, which would miss. The 31 on bare oxides and graphite were 18% off, which passes (rev-vdW-DF2 was 29% off, and misses). The 20 prefactors of desorption were 1.5 decades off, mostly too high, which only just passes, but is no better than guessing one value for all. The 16 free-energy barriers to a first reaction on metals were 26% off, mostly too low, which misses (rev-vdW-DF2 was 26% off, mostly too low, and misses). The 14 free-energy barriers to a layer's decomposition on metals were 51% off, mostly too high, which misses, and is no better than guessing one value for all (rev-vdW-DF2 was 50% off, and misses). The worst was four times too high, in a perfect layer that left its fragments no free site, and 3 more layers gave no value. The 10 chances that a precursor reacts at a collision were 4.2 decades off, too high in 8, which misses, and is no better than guessing one value for all (rev-vdW-DF2 was 4.0 decades off, too high in 8, and misses). About half of those references are our estimates from the dose that saturates a face, whereas the calculation is for its best site. The 12 chances that H₂ or CH₄ reacts at a collision with a metal were 1.6 decades off, too high in 12, which passes (rev-vdW-DF2 was 1.0 decades off, too high in 10, and passes). The 43 full layers' densities were 27% off, which misses. On metals the outcome was right for 42 of 43 molecules that react on heating, and 18 of 27 that leave whole, which misses. Another 5 of its slowest cases hadn't ended. No rate was checked for a precursor of Mo, Ru or Hf, on a native oxide, or for any precursor on a layer.", "Of 30 random early layers that were searched again, twice as hard and from another seed, 28 (nine on conductors) were compared in r²SCAN+rVV10, as the other two had since been given another form. The full layer's count changed in 10 (36%), by one molecule in seven and by two in three, so its density is rough. At the same coverage the mean energy of adding moved by 0.05 eV on average (4% of its mean size), either way. The first molecule's moved by over 0.1 eV in five, and by 0.69 eV (32%) at most.", "Every molecule takes one form, that of the first on the clean face, and counts only if it lies about as close to the face as that. Later reactions, such as further bonds to the face or cross-links, are left out, as are the barriers to adding each molecule. The cell holds a whole number of molecules, so the density comes in steps of 0.63 per nm². A real layer has disorder and gaps that so small a cell can't show.", "Energies are electronic ones, extrapolated to no smearing, with no zero-point, thermal or entropy terms and no spin–orbit coupling. They hold for this slab and coverage, and the slab's size wasn't varied for this case.", "These are calculated steps on ideal slabs, and no forecast of whether or where a film grows, even where the methods agree. A rule that we built on such steps called 22 of 50 published cases of selective deposition rightly (44%), where always saying “no selectivity” gets 25."], "coverages": {"about": "An energy of adding is the equation's, for each molecule that was added since the row before, and is negative where that is favourable. Heights are those of each molecule's top atom above the clean face's four highest heavy atoms. The hidden share and the widest opening (a circle's diameter) are of the molecules' van der Waals spheres, seen from straight above. The spacing is the mean distance to the nearest molecule's foot. Charges are Bader's, for each molecule's largest fragment. All but the energies are r²SCAN+rVV10's.", "in_order": [{"molecules": 0, "per_nm2": 0.0, "dipole_e_Å": 0.04, "work_function_eV": 5.14}, {"molecules": 1, "per_nm2": 0.6, "bonds_to_the_face": {"N–Ru": {"for_each_molecule": 1.0, "mean_Å": 2.07}, "C–Ru": {"for_each_molecule": 2.0, "mean_Å": 2.2}}, "heights_Å": [5.0], "spacing_Å": 13.5, "hidden_share": 0.15, "widest_opening_Å": 10.0, "charge_e": -0.35, "dipole_e_Å": 0.7, "work_function_eV": 4.39}, {"molecules": 2, "per_nm2": 1.3, "bonds_to_the_face": {"N–Ru": {"for_each_molecule": 1.0, "mean_Å": 2.06}, "C–Ru": {"for_each_molecule": 2.0, "mean_Å": 2.22}}, "heights_Å": [5.0, 5.1], "spacing_Å": 4.5, "hidden_share": 0.3, "widest_opening_Å": 8.7, "charge_e": -0.38, "dipole_e_Å": 1.16, "work_function_eV": 3.85}, {"molecules": 3, "per_nm2": 1.9, "bonds_to_the_face": {"N–Ru": {"for_each_molecule": 1.3, "mean_Å": 2.18}, "C–Ru": {"for_each_molecule": 1.7, "mean_Å": 2.19}}, "heights_Å": [4.9, 5.1, 5.3], "spacing_Å": 3.9, "hidden_share": 0.43, "widest_opening_Å": 6.2, "charge_e": -0.4, "dipole_e_Å": 1.43, "work_function_eV": 3.53}, {"molecules": 4, "per_nm2": 2.5, "bonds_to_the_face": {"N–Ru": {"for_each_molecule": 1.0, "mean_Å": 2.07}, "C–Ru": {"for_each_molecule": 1.5, "mean_Å": 2.18}}, "heights_Å": [5.1, 5.1, 5.2, 5.3], "spacing_Å": 4.1, "hidden_share": 0.57, "widest_opening_Å": 5.3, "charge_e": -0.4, "dipole_e_Å": 1.71, "work_function_eV": 3.2}, {"molecules": 5, "per_nm2": 3.2, "bonds_to_the_face": {"N–Ru": {"for_each_molecule": 1.0, "mean_Å": 2.08}, "C–Ru": {"for_each_molecule": 1.4, "mean_Å": 2.17}}, "heights_Å": [5.1, 5.2, 5.3, 5.3, 5.3], "spacing_Å": 4.2, "hidden_share": 0.69, "widest_opening_Å": 3.4, "charge_e": -0.42, "dipole_e_Å": 1.91, "work_function_eV": 2.96}, {"molecules": 6, "per_nm2": 3.8, "bonds_to_the_face": {"N–Ru": {"for_each_molecule": 1.2, "mean_Å": 2.14}, "C–Ru": {"for_each_molecule": 1.3, "mean_Å": 2.15}}, "heights_Å": [5.2, 5.2, 5.2, 5.3, 5.3, 5.3], "spacing_Å": 4.1, "hidden_share": 0.8, "widest_opening_Å": 2.9, "charge_e": -0.44, "dipole_e_Å": 2.04, "work_function_eV": 2.8}, {"molecules": 7, "per_nm2": 4.4, "bonds_to_the_face": {"N–Ru": {"for_each_molecule": 1.0, "mean_Å": 2.08}, "C–Ru": {"for_each_molecule": 1.6, "mean_Å": 2.16}}, "heights_Å": [4.9, 5.1, 5.2, 5.3, 5.3, 5.3, 5.3], "spacing_Å": 4.0, "hidden_share": 0.94, "widest_opening_Å": 1.2, "charge_e": -0.46, "dipole_e_Å": 2.1, "work_function_eV": 2.72}, {"molecules": 8, "per_nm2": 5.1, "is": "the full layer", "bonds_to_the_face": {"N–Ru": {"for_each_molecule": 1.2, "mean_Å": 2.16}, "C–Ru": {"for_each_molecule": 1.4, "mean_Å": 2.13}}, "heights_Å": [5.1, 5.1, 5.1, 5.1, 5.2, 5.3, 5.3, 5.3], "spacing_Å": 3.8, "hidden_share": 0.98, "widest_opening_Å": 0.4, "charge_e": -0.48, "dipole_e_Å": 2.17, "work_function_eV": 2.64}, {"molecules": 9, "per_nm2": 5.7, "is": "one more than the full layer", "bonds_to_the_face": {"N–Ru": {"for_each_molecule": 1.0, "mean_Å": 2.09}, "C–Ru": {"for_each_molecule": 1.6, "mean_Å": 2.15}}, "heights_Å": [5.3, 5.3, 5.3, 5.3, 5.3, 5.3, 5.3, 5.4, 5.4], "spacing_Å": 3.5, "hidden_share": 1.0, "widest_opening_Å": 0.3, "charge_e": -0.47, "dipole_e_Å": 2.26, "work_function_eV": 2.53}]}, "full_layer": {"criterion": "By our own criterion the layer is full once further molecules would each gain over 1.8 eV less than the first, on average. That is, roughly and within bounds of our own, how much more weakly a molecule could bind and still be taken up and stay at 200 °C.", "molecules": 8, "per_nm2": 5.1, "count_by_each_method_among_the_listed_coverages": {"r²SCAN+rVV10": 8, "rev-vdW-DF2": 8, "optB88-vdW": 8, "RPBE": 7}}, "values": [{"quantity": "the energy of adding the first molecule", "eV": {"r²SCAN+rVV10": -1.98, "rev-vdW-DF2": -1.7, "optB88-vdW": -1.46, "RPBE": -0.03}, "agreement": "The slab's 3 methods with dispersion agree on the sign, and span 0.52 eV, or 26% of r²SCAN+rVV10's value."}, {"quantity": "the mean energy of adding a molecule, up to the full layer", "eV": {"r²SCAN+rVV10": -1.51, "rev-vdW-DF2": -1.32, "optB88-vdW": -1.34, "RPBE": 0.23}, "agreement": "The slab's 3 methods with dispersion agree on the sign, and span 0.19 eV, or 13% of r²SCAN+rVV10's value. RPBE, without dispersion, has the opposite sign to r²SCAN+rVV10."}], "notes": ["On a 3×3 mesh of k-points, r²SCAN+rVV10 moves the first molecule's energy by +0.02 eV (1%).", "On a 3×3 mesh of k-points, r²SCAN+rVV10 moves the full layer's mean energy by +0.01 eV (1%)."], "structure": {"about": "The full layer as r²SCAN+rVV10 relaxed it, in Å, without the hydrogens on carbon. The vacuum lies along +z.", "cell_in_the_plane": [[13.49, 0.0], [-6.74, 11.68]], "molecules": ["C 5.90 6.52 16.58; C 5.11 5.36 16.56; C 4.58 4.95 15.35; N 4.78 5.65 14.22; C 5.55 6.79 14.18; C 6.13 7.20 15.40", "C 1.17 9.28 16.65; C 2.04 8.20 16.70; C 2.54 7.70 15.51; N 2.23 8.26 14.33; C 1.39 9.32 14.24; C 0.82 9.82 15.43", "C 4.47 1.65 16.56; C 5.86 1.51 16.67; C 6.59 1.29 15.51; N 6.01 1.19 14.31; C 4.65 1.32 14.17; C 3.88 1.58 15.32", "C 10.09 4.39 16.46; C 8.69 4.26 16.49; C 8.02 4.01 15.31; N 8.69 3.80 14.15; C 10.07 3.92 14.07; C 10.75 4.27 15.26", "C 10.39 9.13 16.43; C 9.71 7.89 16.46; C 9.22 7.37 15.30; N 9.27 8.06 14.12; C 9.95 9.27 14.05; C 10.56 9.77 15.23", "C 0.26 5.27 16.52; C -0.61 6.37 16.51; C -0.85 7.01 15.32; N -0.27 6.63 14.17; C 0.58 5.54 14.13; C 0.82 4.84 15.34", "C 7.17 12.84 16.35; C 7.65 11.54 16.48; C 7.55 10.68 15.41; N 7.00 11.05 14.24; C 6.51 12.32 14.07; C 6.61 13.23 15.15", "C 10.40 0.43 16.68; C 10.99 -0.82 16.67; C 11.11 -1.48 15.46; N 10.65 -0.95 14.33; C 10.05 0.27 14.28; C 9.94 0.98 15.49"], "atoms_of_the_face_that_they_are_bonded_to": "Ru 12.19 0.81 12.31; Ru 9.48 0.74 12.36; Ru 6.73 0.79 12.36; Ru 4.05 0.80 12.31; Ru 1.36 0.78 12.32; Ru 10.80 3.12 12.33; Ru 8.10 3.13 12.30; Ru 9.47 5.40 12.33; Ru 4.05 5.42 12.32; Ru 1.39 5.39 12.30; Ru -1.29 5.46 12.33; Ru 8.14 7.80 12.34; Ru 5.41 7.76 12.37; Ru 2.70 7.80 12.33; Ru -0.01 7.75 12.34; Ru -2.73 7.82 12.34; Ru 6.76 10.15 12.33; Ru 4.05 10.14 12.33; Ru 1.33 10.08 12.35; Ru -4.00 10.14 12.28"}, "run_times": ["search for a layer's packing with the learned potential PET-MAD and D3(BJ), 10 runs (110 to 200 atoms): 332 to 899 s each on 32 vCPUs (AMD EPYC).", "r²SCAN+rVV10 relaxation, with the learned potential PET-MAD choosing the steps, 3 runs (100 to 170 atoms): 84 to 405 s each on 16 vCPUs (AMD EPYC).", "r²SCAN+rVV10 single point, with a search for lower electronic states, 12 runs (100 to 190 atoms): 953 to 2,418 s each on 16 vCPUs (AMD EPYC, Intel Xeon).", "anneals by molecular dynamics, and relaxations with a learned potential, and not DFT, 9 runs (110 to 190 atoms): 48 to 141 s each on one shared H100.", "r²SCAN+rVV10 start of a relaxation, with the learned potential PET-MAD choosing the steps, 44 runs (110 to 190 atoms): 169 to 1,232 s each on 16 vCPUs (AMD EPYC, Intel Xeon).", "r²SCAN+rVV10 relaxation of a molecule in the DFT code, with the learned potential PET-MAD choosing the steps, 2 runs (2 to 11 atoms): 13 to 25 s each on 8 vCPUs (AMD EPYC).", "r²SCAN+rVV10 single point of a molecule in the DFT code, with a search for lower electronic states, 2 runs (2 to 11 atoms): 14 to 45 s each on 8 vCPUs (AMD EPYC).", "search for a layer's weakest molecule with the learned potential PET-MAD and D3(BJ) (180 atoms): 67 s on 16 vCPUs (AMD EPYC).", "rev-vdW-DF2 single point, with a search for lower electronic states, 11 runs (100 to 190 atoms): 384 to 834 s each on 16 vCPUs (AMD EPYC, Intel Xeon).", "optB88-vdW single point, with a search for lower electronic states, 11 runs (100 to 190 atoms): 488 to 1,403 s each on 16 vCPUs (AMD EPYC, Intel Xeon).", "RPBE single point, with a search for lower electronic states, 11 runs (100 to 190 atoms): 387 to 734 s each on 16 vCPUs (AMD EPYC, Intel Xeon).", "rev-vdW-DF2 single point of a molecule in the DFT code, with a search for lower electronic states, 2 runs (2 to 11 atoms): 14 to 37 s each on 8 vCPUs (AMD EPYC).", "optB88-vdW single point of a molecule in the DFT code, with a search for lower electronic states, 2 runs (2 to 11 atoms): 14 to 38 s each on 8 vCPUs (AMD EPYC).", "RPBE single point of a molecule in the DFT code, with a search for lower electronic states, 2 runs (2 to 11 atoms): 7 to 21 s each on 8 vCPUs (AMD EPYC).", "r²SCAN+rVV10 single point, with a search for lower electronic states, 3 runs (100 to 180 atoms): 806 to 1,283 s each on 32 vCPUs (AMD EPYC, Intel Xeon)."]}